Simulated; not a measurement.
{"formula": "RbLiNpO3", "space_group": "Cmcm", "property": "magnetic ground state among collinear orders", "method": {"name": "r²SCAN+U (U = 1 eV on Np)", "program": "our DFT code", "known_error": "Our tests don't give its error for the magnetic order of a compound of Np or Pu, and it can choose the wrong order, or give one to a crystal that really has none."}, "notes": ["The moments are spins alone, and a site's is that within a sphere whose radius is about 0.4 of its atom's shortest bond.", "The values with spin–orbit coupling rest on a further run, with no atom moved and the spins started along c. All the others leave it out. A small change in an actinide's spin doesn't show that the coupling matters little.", "The moments on neptunium are the spins alone, without the orbital moment, which opposes the spin and is usually as large or larger. The real moments on neptunium, and their order, may be quite different, or they may vanish."], "caution": "Some of these results are doubtful; see the notes after them.", "structure": {"cell": {"a": 3.548, "b": 12.343, "c": 8.965}, "sites": [["Rb", "4c", 0, 0.2671, 0.25], ["Li", "4c", 0, 0.5456, 0.25], ["Np", "4a", 0, 0, 0], ["O", "4c", 0, 0.9658, 0.25], ["O", "8f", 0, 0.3938, 0.5552]], "relaxed_in": "r²SCAN+U (U = 1 eV on Np)", "starting_structure": "a calculated one from the Alexandria database"}, "values": {"magnetic_order": "antiferromagnetic", "kind_of_order_is_decided_in_this_method": true, "net_moment_μB_per_formula_unit": 0.0, "site_moments_μB": {"Np": [2.63, -2.63]}, "with_spin_orbit": {"sizes_of_spin_moments_μB": {"Np": 2.49}}, "without_it_on_the_same_k_points": {"sizes_of_spin_moments_μB": {"Np": 2.63}}, "list_of_orders": [{"order": "the ground state's order (spins opposed in none of the Np–Np pairs at 3.55 Å, all at 4.48 Å and none at 6.42 Å)", "energy_meV_per_magnetic_atom": -3.1}, {"order": "spins opposed in none of the Np–Np pairs at 3.55 Å, all at 4.48 Å and all at 6.42 Å", "energy_meV_per_magnetic_atom": -3.1}, {"order": "spins opposed in none of the Np–Np pairs at 3.55 Å, half at 4.48 Å and none at 6.42 Å", "energy_meV_per_magnetic_atom": -1.6}, {"order": "spins opposed in none of the Np–Np pairs at 3.55 Å, half at 4.48 Å and all at 6.42 Å", "energy_meV_per_magnetic_atom": -1.6}, {"order": "parallel spins", "energy_meV_per_magnetic_atom": 0}]}, "ground_state": {"method": "r²SCAN+U", "program": "our DFT code", "energy_above_hull_meV_per_atom": 0}, "repeats": [{"of": "relaxation and ground state", "report": ["VASP relaxed RbLiNpO₃ again in r²SCAN+U, from our DFT code's structure and magnetic order, with VASP's own PAW files. Our DFT code's values are in brackets.", "It has space group Cmcm, with a = 3.552 Å (3.548 Å), b = 12.341 Å (12.343 Å), c = 8.973 Å (8.965 Å), and no atom shifted by more than 0.007 Å within the cell.", "Formation energy: −2.708 eV per atom (−2.716).", "Volume: 16.39 Å³ per atom (16.36).", "Gap: 1.87 eV (1.86).", "Largest site moment: 2.63 μB (2.63).", "VASP's U acts within its atomic spheres, on other orbitals than our DFT code's, so the codes differ more than they would without a U. VASP's fitted energies for Np and O were matched to our DFT code's results, so the formation energies agree partly by construction.", "The repeat ended in the magnetic order that it was started in.", "VASP can't search for the lowest filling of the f orbitals, so it was started from the one that our DFT code found, and kept that. Started from free atoms instead, it finds another filling, with a gap of about 2.0 eV, 15 meV per atom higher."], "run_times": {"this_calculation": ["The learned potential PET-OMat, finite-difference Hessian to precondition DFT's relaxation (12 atoms): 12 s on 4 vCPUs (AMD EPYC).", "VASP, r²SCAN+U relaxation (12 atoms, 270 k-points, spin-polarised, 3 steps): 17 min on 32 vCPUs (AMD EPYC).", "VASP, r²SCAN+U single point (12 atoms, 270 k-points, spin-polarised): 13 min on 16 vCPUs (AMD EPYC).", "VASP, r²SCAN+U single point with band energies (12 atoms, 270 k-points, bands at 146 k-points, spin-polarised): 16 min on 16 vCPUs (AMD EPYC).", "Together these used 17 vCPU-hours."]}}], "notes_on_the_results": {"notes": ["By their coarse meshes of k-points, the list's energies can be several meV off.", "Spins are parallel out to 3.55 Å, and opposed in all of the Np–Np pairs at 4.48 Å and in all at 5.72 Å. The spins form alternating (001) layers, 4.5 Å apart. The pairs that O bridges at over 140° are Np–O–Np at 4.48 Å (159°), all opposed.", "This is the lowest state found from 11 collinear starts. The list's distances and energies, per Np, are from rougher runs with fewer k-points, on the structure relaxed from parallel spins. With the full k-points, and relaxed only where that promised a gain, this state lies 3.2 meV per Np below parallel spins. Relaxing this order promised next to no gain, so its structure is the one to which the parallel start relaxed. The list leaves out further states, from −1.4 up.", "The electrons with a U may settle in several states, and this is the lowest that a search found in this cell. A run that starts from free atoms' orbitals, with high parallel spins, ends instead in another insulating state. That lies 16 meV per atom above the lowest state that a search of the orbitals finds, with both on a starting guess that a learned potential had relaxed and DFT hadn't."]}}